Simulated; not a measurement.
{"formula": "Cs3Be2PaO6", "space_group": "P-3m1", "property": "refractive index and optical absorption", "method": {"name": "r²SCAN by independent particles, moved to HSE06's gap, without excitons, local fields, phonons or spin–orbit coupling", "program": "dft", "known_error": "In our tests on 54 crystals with direct gaps over 1.2 eV, it missed the refractive index measured below the gap by 3% on average, while Abbe numbers were about a quarter too high, and absorption near the edge was often only half the measured."}, "notes": ["If p, d or f levels of Pa form a band edge, spin–orbit coupling mixes them, which can brighten a weak or forbidden transition, though not one that parity forbids, and can shrink the spread between polarisations. r²SCAN misplaces the f levels of Pa, so the transitions from or to them are unreliable.", "The onsets share the error of HSE06's gap. In our three tests on gaps that end in an empty f level, HSE06 without spin–orbit coupling lay 0 to 1.1 eV above the measured optical gap.", "The remaining notes are on the crystal's structure and ground state.", "Few compounds of Pa have been made, so a missing competing phase is likelier than usual.", "Where empty 5f levels set the gap, that in r²SCAN can be far narrower than a hybrid functional's, and we haven't tested it against measurement."], "values": {"refractive_index_at_long_wavelengths": 1.8, "electronic_permittivity": 3.24, "refractive_index_at_589_nm": 1.83, "refractive_index_at_589_nm_by_polarisation": {"across c": 1.83, "along c": 1.82}, "birefringence_at_long_wavelengths": 0.008, "birefringence_at_589_nm": 0.01, "abbe_number": 38, "onset_of_direct_absorption_at_1_per_μm_eV": 5.09, "onset_above_band_gap_eV": 0.75, "onset_of_direct_absorption_at_10_per_μm_eV": 5.43, "direct_absorption_at_589_nm_per_μm": 0, "efficiency_of_an_ideal_solar_cell_0.5_μm_thick_by_direct_absorption_percent": 0.0}, "structure": {"cell": {"a": 5.804, "c": 7.653}, "sites": [["Cs", "1a", 0, 0, 0], ["Cs", "2d", "1/3", "2/3", 0.2312], ["Be", "2d", "1/3", "2/3", 0.6657], ["Pa", "1b", 0, 0, 0.5], ["O", "6i", 0.1779, 0.8221, 0.6674]], "relaxed_in": "r²SCAN", "starting_structure": "a calculated one from the Alexandria database"}, "ground_state": {"method": "r²SCAN", "program": "dft", "energy_above_hull_meV_per_atom": 14, "magnetic_order": "none"}, "notes_on_the_results": {"notes": ["Every transition is moved up by 1.07 eV, which makes the least direct gap 4.35 eV, as in HSE06. That is also its band gap.", "The transition across r²SCAN's least direct gap, at A, is forbidden or nearly so: its Kane energy 2|p|²/m is under 0.01 eV. The first transition at that point whose mean Kane energy is 1 eV or more lies 2.03 eV higher.", "Direct absorption that is under 1 per μm, but can still matter in a thick piece, begins at the least direct gap of 4.35 eV.", "Some polarisation reaches 1 per μm at 5.05 eV, and at 5.40 eV all of them do, a spread of 0.35 eV. By axis, it is first reached at 5.05 eV across c and 5.40 eV along c.", "Up to 11 eV, the mean ε₂, smoothed by 0.1 eV, has peaks of 1.9 at 5.7 eV and 3.9 at 9.7 eV."]}, "run_times": {"this_property": ["HSE06 single point with band energies (12 atoms, 36 k-points, bands at 3 k-points): 23 s on 16 vCPUs (AMD EPYC).", "r²SCAN single point with independent-particle optics (12 atoms, 100 k-points, 97 bands, k·p interpolation between the k-points): 20 s on 4 vCPUs (AMD EPYC).", "r²SCAN single point with independent-particle optics (12 atoms, 100 k-points, 1 k-point for the optics, 34 empty bands): 8 s on 4 vCPUs (AMD EPYC).", "Together these used 8.0 vCPU-minutes."]}}